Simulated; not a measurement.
{"formula": "C8H16N4S2", "space_group": "C2/c", "property": "electric field gradients and quadrupole couplings", "method": {"name": "r²SCAN+rVV10", "program": "dft", "known_error": "In our tests on 74 crystals, 83 quadrupole couplings of various elements lay typically 10% from the measured ones, and within 25% four times in five, though small ones can be far off."}, "notes": ["The gradients are for atoms at rest. Vzz is the tensor's principal value of largest size. A coupling is the size of eQVzz/h, for the isotope's tabulated quadrupole moment Q (Stone, IAEA, INDC(NDS)-0833, 2021). A site's number counts its element's sites in the structure's order.", "Our tests had no ²H, and no ¹⁴N in a molecule. Where water or a CH₃, NH₃ or NH₄ group turns, a measured coupling is an average, and can be far smaller."], "caution": "Some of these results are doubtful; see the notes after them.", "values": {"sites": {"C1": {"Vzz_1e21_V_per_m2": 2.3, "asymmetry": 0.54}, "C2": {"Vzz_1e21_V_per_m2": 2.18, "asymmetry": 0.46}, "C3": {"Vzz_1e21_V_per_m2": 2.25, "asymmetry": 0.49}, "C4": {"Vzz_1e21_V_per_m2": 3.45, "asymmetry": 0.09}, "H1": {"Vzz_1e21_V_per_m2": 2.69, "asymmetry": 0.03, "isotope": "2H", "quadrupole_coupling_size_MHz": 0.186, "highest_NQR_line_MHz": 0.141}, "H2": {"Vzz_1e21_V_per_m2": 2.68, "asymmetry": 0.05, "isotope": "2H", "quadrupole_coupling_size_MHz": 0.185, "highest_NQR_line_MHz": 0.141}, "H3": {"Vzz_1e21_V_per_m2": 2.73, "asymmetry": 0.04, "isotope": "2H", "quadrupole_coupling_size_MHz": 0.189, "highest_NQR_line_MHz": 0.143}, "H4": {"Vzz_1e21_V_per_m2": 2.69, "asymmetry": 0.06, "isotope": "2H", "quadrupole_coupling_size_MHz": 0.186, "highest_NQR_line_MHz": 0.142}, "H5": {"Vzz_1e21_V_per_m2": 2.71, "asymmetry": 0.04, "isotope": "2H", "quadrupole_coupling_size_MHz": 0.187, "highest_NQR_line_MHz": 0.142}, "H6": {"Vzz_1e21_V_per_m2": 2.67, "asymmetry": 0.04, "isotope": "2H", "quadrupole_coupling_size_MHz": 0.185, "highest_NQR_line_MHz": 0.14}, "H7": {"Vzz_1e21_V_per_m2": 2.06, "asymmetry": 0.18, "isotope": "2H", "quadrupole_coupling_size_MHz": 0.143, "highest_NQR_line_MHz": 0.113}, "H8": {"Vzz_1e21_V_per_m2": 3.31, "asymmetry": 0.12, "isotope": "2H", "quadrupole_coupling_size_MHz": 0.228, "highest_NQR_line_MHz": 0.178}, "N1": {"Vzz_1e21_V_per_m2": -9.54, "asymmetry": 0.02, "Vzz_axis": "at 70° to its shortest bond (to C)", "isotope": "14N", "quadrupole_coupling_size_MHz": 4.72, "highest_NQR_line_MHz": 3.56}, "N2": {"Vzz_1e21_V_per_m2": -3.56, "asymmetry": 0.83, "Vzz_axis": "at 86° to the line to its nearest atom, an H", "isotope": "14N", "quadrupole_coupling_size_MHz": 1.76, "highest_NQR_line_MHz": 1.68}, "S": {"Vzz_1e21_V_per_m2": -19.1, "asymmetry": 0.87, "isotope": "33S", "quadrupole_coupling_size_MHz": 32.0, "highest_NQR_line_MHz": 17.9}}}, "structure": {"cell": {"a": 15.602, "b": 5.985, "c": 11.95, "beta": 103.72}, "sites": [["C", "8f", 0.023, 0.1346, 0.3748], ["C", "8f", 0.0384, 0.2021, 0.7192], ["C", "8f", 0.0903, 0.1551, 0.2987], ["C", "8f", 0.2144, 0.2529, 0.0343], ["H", "8f", 0.0059, 0.2974, 0.4045], ["H", "8f", 0.0216, 0.2987, 0.6393], ["H", "8f", 0.0494, 0.0311, 0.4503], ["H", "8f", 0.0984, 0.2741, 0.7738], ["H", "8f", 0.0992, 0.3284, 0.2751], ["H", "8f", 0.155, 0.0902, 0.3428], ["H", "8f", 0.1493, 0.0468, 0.125], ["H", "8f", 0.2373, 0.0711, 0.5689], ["N", "8f", 0.0587, 0.0285, 0.191], ["N", "8f", 0.2013, 0.0635, 0.0833], ["S", "8f", 0.1583, 0.4878, 0.0437]], "relaxed_in": "r²SCAN+rVV10", "starting_structure": "a measured one from the Crystallography Open Database"}, "ground_state": {"method": "r²SCAN+rVV10", "program": "dft", "energy_above_hull_meV_per_atom": 175, "magnetic_order": "none"}, "notes_on_the_results": {"notes": ["By Löwdin's projections, N1's p orbital along the axis of Vzz holds 1.62 electrons, and the two across it 1.14 each on average; N2's p orbital along the axis of Vzz holds 1.51 electrons, and the two across it 1.31 each on average. These counts move charge from anions to cations, so they compare only between sites with like neighbours, and to about 0.03 electron. In our tests such counts followed large changes of a gradient, but not always those of about 10%.", "Where the asymmetry is near 1, Vzz's sign and axis say little.", "The remaining notes are on the crystal's structure and ground state.", "Its volume ends 8% smaller than in the measured structure from which it began. The calculation leaves out thermal and zero-point expansion.", "In our tests on crystals of molecules, so narrow a gap in r²SCAN+rVV10 was typically 25 to 40% narrower than HSE06's, which may itself be too narrow."]}, "run_times": {"this_property": ["r²SCAN+rVV10 single point with electric field gradients (60 atoms, 100 k-points): 24 s on 16 vCPUs (AMD EPYC).", "r²SCAN+rVV10 single point (60 atoms, 100 k-points): 32 s on 16 vCPUs (AMD EPYC).", "Together these used 15 vCPU-minutes."]}}